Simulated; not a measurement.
{"material": "amorphous As₄₃Sb₁₉Se₃₈", "family": "selector and phase-change alloys", "design": {"base": "As", "second": "Se", "second_percent": 38, "third": "Sb", "third_percent": 19, "fourth": null, "fourth_percent": 0}, "nominal_atomic_percent": {"As": 43.0, "Sb": 19.0, "Se": 38.0}, "method": "One cell of this glass, which learned potentials quenched from the melt and DFT then relaxed. One cell's values scatter about the glass's. The melts were cooled under a load, which was chosen to bring six trial glasses near their measured densities. So fast a quench leaves more disorder than a real glass has, and the composition may really crystallise or unmix. VASP then calculated the cells in r²SCAN+rVV10 at one k-point, without spin. A cell counts as relaxed if no force is over 0.15 eV/Å. A learned potential proposes how the ions follow a strain or a field, and directions in which it slides are pinned. That can leave one cell's modulus a fifth too high. The moduli are Voigt's averages, an upper bound. Neighbours are counted within 0.4 Å of the sum of their covalent radii but not across four-membered rings, and their means are over the atoms. The mean bond length averages each kind of bond's median. The formation energy is from the elements' crystals and molecules, whose runs had their own cutoff and k-meshes, with no correction. The electrons' responses are plain r²SCAN's. The spectrum is of independent electrons on a finer mesh, with the empty bands raised by HSE06's shift. Tauc's line is fitted where α is 100,000 to 400,000 per cm. The index is at 1550 nm, from that spectrum alone. The index leaves out the defects' absorption, below the Tauc gap or under 0.25 eV in r²SCAN. A nearly gapless cell's index can be a fifth from the others'.", "check_against_measurements": {"summary": "Against measurements on chalcogenide films and glasses, this method's mean error, and its root-mean-square error in a change, were: density 3% low and 4% (32 cases, and 1 with no value); Young's modulus 14% low and 20% (32 cases); index 7% high and 11% (18 cases); dielectric constant κ 4% high and 24% (8 cases, and 2 with no value); Tauc gap 22% low and 29% (27 cases). Over amorphous materials of all sorts, they were 1% high and 2% for 50 bond lengths, and 1% high and 13% for 53 coordination numbers. Between like materials the Tauc gap did no better than predicting no change. There were too few cases to judge dielectric constant κ. No formation energy or thermal conductivity was compared.", "properties": {"density": {"bar": "met", "least_change_taken_as_resolved": "10%"}, "Young's modulus": {"bar": "missed, with an error in a change of 20%, against a bar of 13% and 44% for predicting no change", "least_change_taken_as_resolved": "22%"}, "refractive index": {"bar": "missed, with an error in a change of 11%, against a bar of 3.5% and 22% for predicting no change", "least_change_taken_as_resolved": "13%"}, "mean bond length": {"bar": "missed, with an error in a change of 2.7% among films, against a bar of 2% and 22% for predicting no change", "least_change_taken_as_resolved": "4%"}, "mean coordination number": {"bar": "missed, with an error in a change of 13% (15% among films), against a bar of 10% and 69% for predicting no change", "least_change_taken_as_resolved": "17%"}}, "failed": {"Tauc gap, between like materials": "an error in a change of 29%, against a bar of 9% and 24% for predicting no change"}}, "atoms_in_the_cell": {"As": 43, "Sb": 19, "Se": 38}, "density_g_per_cm3": 4.923, "youngs_modulus_gpa": 18.142, "mean_coordination": 2.64, "mean_bond_length_angstrom": 2.546, "formation_energy_ev_per_atom": -0.021, "bulk_modulus_gpa": 14.285, "shear_modulus_gpa": 7.041, "failures": [], "structure_from_the_learned_potential": {"cubic_cell_side_angstrom": 14.185, "positions_angstrom": {"As": [[9.601, 10.729, 4.966], [7.223, 11.654, 5.136], [6.983, 11.922, 8.37], [4.928, 13.392, 7.965], [0.254, 3.31, 13.36], [10.324, 5.08, 9.248], [1.572, 3.489, 9.811], [10.802, 12.465, 7.86], [4.889, 1.988, 10.992], [10.756, 13.455, 2.406], [13.091, 5.701, 6.751], [13.32, 6.972, 0.249], [8.495, 5.734, 2.374], [12.768, 7.892, 7.783], [5.115, 0.399, 3.338], [2.373, 10.599, 3.614], [1.602, 1.733, 8.061], [8.435, 13.744, 5.708], [3.997, 3.523, 9.264], [3.789, 13.094, 1.868], [10.685, 13.025, 4.87], [10.364, 3.032, 3.676], [11.682, 4.123, 1.869], [10.883, 7.458, 4.26], [8.642, 13.74, 8.182], [10.84, 6.415, 1.973], [0.873, 7.872, 8.631], [9.229, 11.526, 2.281], [3.431, 10.748, 8.827], [11.023, 5.369, 5.495], [0.901, 14.002, 0.132], [4.464, 9.508, 2.977], [5.442, 11.28, 1.497], [3.818, 9.597, 6.688], [7.025, 12.604, 2.865], [5.061, 6.918, 8.546], [3.841, 11.643, 5.291], [12.458, 4.114, 8.516], [9.154, 5.494, 7.106], [12.704, 9.342, 0.637], [1.2, 10.571, 12.556], [0.792, 10.339, 0.84], [4.235, 14.132, 13.818]], "Sb": [[3.772, 8.965, 10.807], [0.747, 10.446, 9.181], [11.351, 7.443, 10.032], [5.379, 6.817, 4.905], [1.977, 13.01, 6.626], [6.672, 9.158, 11.198], [6.265, 1.999, 1.51], [7.917, 4.924, 11.831], [8.551, 1.044, 11.73], [13.713, 4.466, 3.587], [3.108, 5.877, 2.05], [13.878, 6.116, 10.816], [10.056, 11.05, 12.218], [11.568, 1.826, 7.249], [1.435, 8.898, 5.607], [2.725, 2.09, 4.508], [7.398, 7.227, 0.42], [7.125, 2.034, 5.287], [12.37, 0.039, 11.233]], "Se": [[1.009, 7.151, 12.875], [12.313, 1.923, 4.564], [9.985, 10.292, 7.406], [2.774, 6.44, 4.616], [10.759, 13.348, 13.195], [3.87, 8.173, 1.063], [9.354, 1.212, 2.164], [1.16, 0.023, 4.471], [12.348, 9.768, 12.502], [5.287, 1.48, 6.994], [5.605, 5.221, 6.951], [7.011, 2.314, 9.981], [8.798, 3.08, 7.125], [6.655, 14.168, 14.022], [8.457, 7.552, 3.994], [12.573, 4.192, 12.248], [0.102, 11.127, 6.622], [5.977, 5.322, 13.592], [0.286, 6.875, 2.378], [9.393, 6.804, 12.978], [4.569, 5.508, 10.469], [3.943, 2.239, 0.291], [5.543, 4.983, 3.088], [13.875, 12.391, 1.409], [1.343, 3.45, 6.464], [10.605, 1.632, 10.158], [6.983, 11.761, 10.744], [3.61, 10.749, 12.671], [4.055, 14.066, 10.088], [7.27, 7.839, 9.04], [13.706, 0.517, 8.246], [13.185, 1.354, 14.146], [1.474, 1.988, 11.661], [0.826, 12.899, 12.127], [11.789, 11.887, 9.966], [9.049, 3.075, 13.273], [8.818, 10.371, 0.274], [1.369, 2.994, 2.44]]}}, "structure_relaxed_by_dft": {"cubic_cell_side_angstrom": 14.227, "positions_angstrom": {"As": [[8.989, 10.519, 5.231], [7.162, 12.229, 5.356], [6.86, 11.916, 8.367], [4.845, 13.502, 8.036], [0.132, 3.347, 13.477], [10.368, 5.103, 9.267], [1.439, 3.354, 9.929], [10.599, 12.574, 7.819], [4.851, 2.1, 11.035], [10.744, 13.395, 2.408], [13.035, 5.694, 6.65], [13.428, 7.006, 0.072], [8.593, 5.8, 2.205], [12.73, 7.931, 7.654], [5.231, 0.364, 3.312], [2.373, 10.647, 3.644], [1.56, 1.629, 8.137], [8.67, 14.116, 5.872], [3.838, 3.583, 9.285], [3.815, 13.144, 1.861], [10.962, 11.438, 4.043], [10.475, 3.359, 3.943], [11.762, 4.267, 2.003], [10.766, 7.626, 4.211], [8.459, 13.79, 8.359], [10.936, 6.591, 1.903], [0.797, 7.888, 8.582], [9.276, 11.41, 2.229], [3.379, 10.757, 8.811], [10.888, 5.515, 5.481], [0.815, 14.093, 0.113], [4.501, 9.522, 3.038], [5.523, 11.338, 1.628], [3.758, 9.537, 6.712], [6.999, 12.841, 2.969], [5.094, 7.007, 8.685], [3.86, 11.609, 5.344], [12.482, 4.139, 8.455], [9.084, 5.553, 7.187], [12.875, 9.404, 0.491], [1.291, 10.725, 12.495], [0.926, 10.433, 0.719], [4.339, 14.212, 13.869]], "Sb": [[3.771, 9.03, 10.848], [0.697, 10.46, 9.116], [11.432, 7.469, 9.97], [5.344, 6.865, 5.022], [2.002, 12.994, 6.649], [6.627, 9.187, 11.378], [6.498, 1.949, 1.51], [8.094, 4.883, 11.895], [8.491, 1.059, 11.688], [13.919, 4.693, 3.543], [3.397, 5.821, 2.045], [13.957, 6.072, 10.671], [10.201, 10.926, 12.225], [11.607, 1.809, 7.266], [1.388, 8.893, 5.556], [2.744, 2.246, 4.661], [7.492, 7.349, 0.271], [7.062, 1.985, 5.428], [12.277, 0.043, 11.244]], "Se": [[1.027, 7.173, 12.716], [12.418, 2.149, 4.715], [9.731, 10.35, 7.523], [2.769, 6.394, 4.561], [10.68, 13.321, 13.178], [4.027, 8.178, 1.091], [9.267, 1.003, 2.714], [1.314, 0.08, 4.498], [12.602, 9.838, 12.381], [5.158, 1.547, 7.126], [5.528, 5.254, 7.101], [6.973, 2.533, 10.036], [8.86, 3.139, 7.085], [6.766, 14.147, 14.09], [8.379, 7.592, 3.871], [12.595, 4.206, 12.209], [0.091, 11.121, 6.542], [6.034, 5.474, 13.439], [0.419, 6.933, 2.179], [9.569, 6.801, 13.002], [4.081, 5.664, 10.434], [4.127, 2.263, 0.367], [5.696, 5.008, 3.234], [13.852, 12.379, 1.284], [1.316, 3.446, 6.576], [10.579, 1.719, 10.193], [7.11, 11.688, 10.758], [3.723, 10.846, 12.688], [4.163, 14.118, 10.255], [7.361, 7.595, 9.456], [13.708, 0.409, 8.192], [13.09, 1.342, 14.192], [1.578, 2.057, 11.925], [0.886, 13.036, 12.11], [11.746, 11.986, 9.863], [9.073, 2.962, 13.391], [9.59, 9.901, 0.398], [1.424, 3.042, 2.519]]}}, "run_times": ["melt and quench on a learned NEP in LAMMPS, and an anneal on PET-MAD-S 1.6, 6 runs (100 atoms): 764 to 1,491 s each on 4 vCPUs (AMD EPYC, Intel Xeon).", "r²SCAN+rVV10 relaxation in VASP, 6 runs (100 atoms): 454 to 1,659 s each on 16 vCPUs (AMD EPYC).", "r²SCAN response to a field in VASP, 4 runs (100 atoms): 1,320 to 5,864 s each on 16 vCPUs (AMD EPYC, Intel Xeon).", "r²SCAN+rVV10 force constants in VASP, 3 runs (100 atoms): 571 to 677 s each on 16 vCPUs (AMD EPYC).", "r²SCAN+rVV10 elastic constants in VASP, with no result, 2 runs: 1,078 to 1,294 s each on 16 vCPUs (AMD EPYC).", "HSE06 levels in VASP, 4 runs (100 atoms): 181 to 273 s each on 16 vCPUs (AMD EPYC).", "r²SCAN optical spectrum in VASP, 4 runs (100 atoms): 399 to 510 s each on 16 vCPUs (AMD EPYC, Intel Xeon).", "r²SCAN+rVV10 elastic constants in VASP, 4 runs (100 atoms): 836 to 1,468 s each on 16 vCPUs (AMD EPYC, Intel Xeon)."]}